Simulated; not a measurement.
{"formula": "KUS2", "space_group": "R-3m", "property": "electric field gradients and quadrupole couplings", "method": {"name": "r²SCAN+rVV10", "program": "dft", "known_error": "In our tests on 74 crystals, none a known magnet or with a U, 83 quadrupole couplings lay typically 10% from the measured ones, but small ones can be far off, and in four salts with nearly degenerate d orbitals Fe's Mössbauer splittings were mostly 1.6 to 3 times too large."}, "notes": ["The gradients are for atoms at rest. Vzz is the tensor's principal value of largest size. A coupling is the size of eQVzz/h, for the isotope's tabulated quadrupole moment Q (Stone, IAEA, INDC(NDS)-0833, 2021).", "Spin–orbit coupling is left out, which can move the gradients at and beside U. In our tests it moved some heavy elements' by next to nothing, and Bi's in Bi₂Se₃ by over half.", "The gradients are those of the magnetic state, whose order, uneven filling of the orbitals or slight distortion can give a site a gradient or an asymmetry that the structure's symmetry forbids. Where it makes a site's atoms differ, the largest is given. An NQR line leaves out the hyperfine field of that order, which would split it.", "The remaining notes are on the crystal's structure and ground state.", "A partly filled 5f shell has several states in r²SCAN, and a calculation can end in one that is up to 0.1 eV per atom above the lowest, with another gap and another ranking of the magnetic orders.", "The ground state's moments on uranium are the spins alone, without the orbital moments that spin–orbit coupling brings. The real moments on uranium, and their order, may be quite different, or they may vanish.", "r²SCAN puts the filled 5f levels of uranium too high and the empty ones too low, which can close a gap, and then makes its magnetic order unreliable.", "r²SCAN+rVV10 can give a metal moments that are too large, or that the real one lacks, and can choose the wrong order."], "caution": "Some of these results are doubtful; see the notes after them.", "structure": {"cell": {"a": 4.075, "c": 22.121}, "sites": [["K", "3a", 0, 0, 0], ["U", "3b", 0, 0, 0.5], ["S", "6c", 0, 0, 0.2371]], "relaxed_in": "r²SCAN+rVV10", "starting_structure": "a calculated one from the Alexandria database"}, "values": {"sites": {"K": {"Vzz_1e21_V_per_m2": -1.62, "asymmetry": 0.0, "Vzz_axis": "along c", "isotope": "39K", "quadrupole_coupling_size_MHz": 2.36, "highest_NQR_line_MHz": 1.18}, "U": {"Vzz_1e21_V_per_m2": null}, "S": {"Vzz_1e21_V_per_m2": -0.04, "asymmetry": 0.0, "isotope": "33S", "quadrupole_coupling_size_MHz": 0.074, "highest_NQR_line_MHz": 0.037}}}, "ground_state": {"method": "r²SCAN+rVV10", "program": "dft", "energy_above_hull_meV_per_atom": 0, "magnetic_order": "ferromagnetic", "kind_of_order_is_decided_in_this_method": false}, "notes_on_the_results": {"notes": ["In 10²¹ V/m², Vzz comes out as +6.84 (asymmetry 0.00) at U. That isn't given as a value, since the f shell may be partly filled, and this calculation can't be relied on for which of its orbitals are filled.", "At S, a coarser mesh of k-points may change the gradient by up to a quarter, or by 0.04 × 10²¹ V/m² where it is small.", "The remaining notes are on the crystal's structure and ground state.", "The magnetic order is undecided, since the lowest states are too close to rank with confidence.", "The ground state's bands, in r²SCAN+rVV10, touch or overlap only slightly, and that functional can close a real gap."]}, "run_times": {"this_property": ["r²SCAN+rVV10 single point with electric field gradients, 2 runs (4 atoms, spin-polarised): 80 s (4,000 k-points) and 2.4 min (10,800 k-points) on 16 vCPUs (Intel Xeon)."]}}